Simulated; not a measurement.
{"formula": "RbSrBO3", "space_group": "P6_3/mmc", "property": "spin–orbit splittings at the band edges", "method": {"name": "r²SCAN with spin–orbit coupling", "program": "dft", "known_error": "In our tests on 11 semiconductors with no atom heavier than tellurium, r²SCAN's split-off energies were typically 5% under the measured ones (in Carrier and Wei, arXiv:cond-mat/0403409), while its gaps are usually too narrow, and its spin splittings have had only one test against measurement (Sakano et al., arXiv:1205.3005)."}, "notes": ["The bands, and so the gap, were made self-consistent with spin–orbit coupling, with no atom moved.", "The crystal has an inversion, which with time reversal keeps every level twofold, so no band's spins are split.", "The remaining notes are on the crystal's structure and ground state.", "The gap in r²SCAN is typically 20 to 30% too narrow, by our tests."], "values": {"r²SCAN_gap_without_the_coupling_eV": 3.76, "r²SCAN_gap_with_the_coupling_eV": 3.76, "valence_top_at": "Γ", "conduction_bottom_at": "Γ", "valence_spin_splitting_meV": 0, "valence_spin_splitting_coefficient_α_eV_Å": 0, "conduction_spin_splitting_meV": 0, "conduction_spin_splitting_coefficient_α_eV_Å": 0}, "structure": {"cell": {"a": 5.715, "c": 6.638}, "sites": [["Rb", "2c", "1/3", "2/3", 0.25], ["Sr", "2a", 0, 0, 0], ["B", "2d", "1/3", "2/3", 0.75], ["O", "6h", 0.8073, 0.6146, 0.25]], "relaxed_in": "r²SCAN", "starting_structure": "a calculated one from the Alexandria database"}, "ground_state": {"method": "r²SCAN", "program": "dft", "energy_above_hull_meV_per_atom": 22, "magnetic_order": "none"}, "notes_on_the_results": {"notes": ["Without the coupling, neither edge is a threefold level that lies clear of the other bands, so no split-off energy is given."]}, "run_times": {"this_property": ["r²SCAN+SOC single point with band energies (12 atoms, 4×4×4 k-mesh, with a search for the band edges over many further k-points): 9 s on 16 vCPUs (AMD EPYC)."]}}